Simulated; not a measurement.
{"formula": "Tl2SnF6", "space_group": "P-3m1", "property": "elastic stiffness", "method": {"name": "r²SCAN, from the stresses under strains of about 1% with the atoms relaxed, at 0 K", "program": "dft", "known_error": "In our tests of r²SCAN on semiconductors and insulators without moments, the bulk modulus was typically 6% from the measured one (167 crystals), and the shear modulus 4%, mostly too high (57)."}, "notes": ["The constants are the independent ones, in Voigt's notation, with x along a and y in the plane of a and b.", "The first three moduli are a polycrystal's, as Hill's means of Reuss's and Voigt's bounds, and they give the sound speeds and the Debye temperature. The hydrostatic bulk modulus is a single crystal's, in the limit of zero pressure. The minimum conductivity is Cahill's estimate of what vibrations alone would carry in the same solid fully disordered, at high temperature, and isn't the crystal's.", "An elastically stable crystal can still have unstable vibrations.", "The values leave out spin–orbit coupling.", "The remaining notes are on the crystal's structure and ground state.", "Without spin–orbit coupling, the gap in r²SCAN of a halide of Tl or Pb is typically about 10% too narrow.", "With spin–orbit coupling a gap in r²SCAN is usually too narrow, so it needn't be nearer the real one than the gap without."], "caution": "The crystal's structure or ground state is in some doubt; see the notes after the results.", "values": {"bulk_modulus_GPa": 33.1, "shear_modulus_GPa": 11.7, "young_modulus_GPa": 31.3, "poisson_ratio": 0.34, "elastically_stable": true, "elastic_constants_GPa": {"C11": 51.3, "C12": 29.9, "C13": 23.6, "C33": 43.5, "C44": 12.9, "C14": -2.2}, "density_g_per_cm3": 7.02, "hydrostatic_bulk_modulus_GPa": 32.7, "bulk_modulus_bounds_GPa": [32.7, 33.4], "shear_modulus_bounds_GPa": [11.4, 11.9], "universal_anisotropy_index": 0.23, "bulk_over_shear_modulus": 2.84, "young_moduli_along_x_y_z_GPa": [30.1, 30.1, 29.8], "linear_compressibilities_along_x_y_z_per_TPa": [8.23, 8.23, 14.1], "longitudinal_sound_speed_km_per_s": 2.63, "transverse_sound_speed_km_per_s": 1.29, "mean_sound_speed_km_per_s": 1.45, "debye_temperature_K": 168, "minimum_lattice_thermal_conductivity_W_per_m_K": 0.44}, "structure": {"cell": {"a": 6.042, "c": 4.798}, "sites": [["Tl", "2d", "1/3", "2/3", 0.3124], ["Sn", "1a", 0, 0, 0], ["F", "6i", 0.1574, 0.8426, 0.7715]], "relaxed_in": "r²SCAN", "starting_structure": "a calculated one from the Materials Project"}, "ground_state": {"method": "r²SCAN", "program": "dft", "energy_above_hull_meV_per_atom": 0, "magnetic_order": "none"}, "notes_on_the_results": {"notes": ["The remaining notes are on the crystal's structure and ground state.", "Learned potentials relaxed some other structures of this formula and put them higher, and DFT didn't calculate them, so one may still be lower."]}, "run_times": {"this_property": ["r²SCAN relaxation in a fixed cell for the elastic constants, 4 runs (9 atoms, 150 k-points, 4 steps): 9 to 13 s each on 16 vCPUs (AMD EPYC), summing to 42 s.", "r²SCAN relaxation in a fixed cell for the elastic constants (9 atoms, 150 k-points, 1 step): 8 s on 4 vCPUs (AMD EPYC).", "Together these used 12 vCPU-minutes."]}}